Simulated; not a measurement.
{"formula": "SrRhPdSn2", "space_group": "I-4m2", "property": "orbital make-up of the electronic states", "method": {"name": "r²SCAN, with Löwdin's projections of the states", "program": "our DFT code", "known_error": "In our tests on 61 crystals, our DFT code and VASP agreed within 0.05 eV on a centre and 1 point on a share nine times in ten, but another choice of orbitals often changes a share by 10 to 60% of itself, and typically moves a centre by 0.1 eV, or by 0.3 for an early metal's d and 0.7 for a metal's p."}, "notes": ["Our DFT code projects the states on free atoms' orbitals, made orthogonal by Löwdin's method, and our own script averages over energy, so counts and shares are approximate.", "A shell's centre is the mean energy of the middle 80% of its filled states, over all its element's atoms, and its marks are the means around their 10% and 90% points. Its count includes its share of the bonds, so a formally empty shell has one too.", "Energies are from the Fermi level, and states are counted down to −12 eV, or −17 for Sn 5s and Sn 5p. A shell may have gaps between its marks, so its centre is a mean and needn't be a level. Weight in a distant band can pull a mark far out, and the centre too.", "Densities of states are of both spins, and are converged to about 5%, except beside narrow peaks and in dips. Those at the Fermi level are averaged over about 0.1 eV, so beside a steep edge they take in its tail.", "The rest of the states lies in shells that aren't named, such as most elements' outer s, or in no orbital, as between the atoms. Most metals' empty p shells aren't projected on, so their neighbours' counts and shares take in part of that weight.", "The empty d shell of Sr is projected on for the shares, and not for the counts.", "The d shell of Sr is wide enough to take in part of the neighbours' states, so its weight at the Fermi level can be too high.", "These states are calculated without spin–orbit coupling, which would split Sn 5p."], "caution": "The crystal's structure or ground state is in some doubt; see the notes after the results.", "values": {"filled_shells": {"Rh 4d": {"electrons_per_atom": 8.6, "centre_eV": -2.23, "lower_mark_eV": -3.8, "upper_mark_eV": -0.8}, "Pd 4d": {"electrons_per_atom": 9.4, "centre_eV": -3.36, "lower_mark_eV": -4.5, "upper_mark_eV": -2.0}, "Sn 5s": {"electrons_per_atom": 1.5, "centre_eV": -7.74, "lower_mark_eV": -9.1, "upper_mark_eV": -2.9}, "Sn 5p": {"electrons_per_atom": 2.9, "centre_eV": -2.9, "lower_mark_eV": -5.1, "upper_mark_eV": -0.5}}, "states_at_the_fermi_level_per_eV_per_atom": 0.59, "mean_states_per_eV_per_atom_in_ranges_from_the_fermi_level": {"−1.5 to 0 eV": 0.49, "−0.3 to 0 eV": 0.63, "0 to 0.3 eV": 0.59, "0 to 1.5 eV": 0.46}, "shares_at_the_fermi_level_percent": {"Rh 4d": 32, "Sn 5p": 32, "Sr 4d": 14, "Pd 4d": 11, "Sn 5s": 3, "the rest": 8}, "states_at_the_fermi_level_per_eV_per_atom_of_its_element": {"Sr 4d": 0.41, "Rh 4d": 0.95, "Pd 4d": 0.33, "Sn 5s": 0.046, "Sn 5p": 0.47}}, "structure": {"cell": {"a": 4.591, "c": 11.095}, "sites": [["Sr", "2a", 0, 0, 0], ["Rh", "2c", 0, 0.5, 0.25], ["Pd", "2d", 0, 0.5, 0.75], ["Sn", "4e", 0, 0, 0.365]], "relaxed_in": "r²SCAN", "starting_structure": "a calculated one from the Alexandria database"}, "ground_state": {"method": "r²SCAN", "program": "our DFT code", "energy_above_hull_meV_per_atom": 48, "magnetic_order": "none"}, "notes_on_the_results": {"notes": ["Within 1.5 eV of the Fermi level the density of states, per eV and atom and averaged over about 0.1 eV, is highest (0.72) at −0.35 eV. It stays above half of that from −0.97 to +1.08 eV. Within 1.5 eV of the Fermi level it is lowest (0.22) at −1.20 eV.", "The remaining notes are on the crystal's structure and ground state.", "Another structure of this formula, one from OQMD in space group P4/nmm, lies 45 meV per atom below the crystal."]}, "run_times": {"this_property": ["Our DFT code, r²SCAN single point with density of states, 2 runs (5 atoms, 9×9×9 k-mesh, 16×16×16 k-mesh for the density of states): 24 to 37 s each on 16 vCPUs (Intel Xeon).", "Of these, the runs added for the analysis of the shells (methods run: r²SCAN) used 9.9 vCPU-minutes.", "Of these, the runs added for the analysis of the Fermi level (methods run: r²SCAN) used 6.4 vCPU-minutes.", "A calculation may also rest on runs that weren't added for it."]}}